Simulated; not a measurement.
{"series": "β-Hydride elimination from iBu in MMe3(iBu), in the gas", "what_changes": "the central atom, M", "about": "These values are gathered from the members' own records, and the series may have further members that aren't given here. A pair of members is compared in the methods that have both. The methods disagree on it if two put it in opposite orders, each by more than any stated margin, and it's otherwise too close to tell if one is within that margin. Signs are counted likewise. A percentage is null where the mean size is within the margin. Agreement between methods doesn't show that they're right.", "quantities": [{"quantity": "the reaction's enthalpy at 298 K, in kJ/mol", "methods_and_checks": ["Single points, in Gaussian bases, on PBE0-D3(BJ) structures, with shared vibrational and spin–orbit terms. CCSD(T) is in a triple-zeta basis, with MP2's correction to quadruple zeta. A member may never have been made. The check that follows covers only the members that are marked as within it. On 16 measured enthalpies of reductive elimination (of H2, CH4, SiH4 or a halogen, mostly from groups 13 and 14), ωB97M-V is off by a mean of 11 kJ/mol (3.7%), and passes the marks that were set beforehand."], "members": [{"member": "SiMe3(iBu)", "ωB97M-V": 107.2, "PBE0-D3(BJ)": 114.1, "r²SCAN-D4": 104.9, "ωB97M(2)": 106.7, "CCSD(T)": 104.1}, {"member": "GeMe3(iBu)", "ωB97M-V": 95.8, "PBE0-D3(BJ)": 102.5, "r²SCAN-D4": 93.1, "ωB97M(2)": 97.7, "CCSD(T)": 96.8}, {"member": "SnMe3(iBu)", "ωB97M-V": 89.2, "PBE0-D3(BJ)": 96.2, "r²SCAN-D4": 87.1, "ωB97M(2)": 91.9, "CCSD(T)": 91.7}], "agreement": {"margin": 4.0, "all methods": {"on_each_member's_sign": {"agree": 3, "disagree": 0}, "on_each_pair's_order": {"agree": 3, "disagree": 0}}, "PBE0-D3(BJ) against ωB97M-V": {"on_each_member's_sign": {"agree": 3, "disagree": 0}, "on_each_pair's_order": {"agree": 3, "disagree": 0}, "mean_difference": 6.87, "mean_absolute_difference_as_percent_of_the_mean_size": 7.0, "mean_absolute_difference_in_changes_between_members_as_percent_of_their_mean_size": 1.7}, "r²SCAN-D4 against ωB97M-V": {"on_each_member's_sign": {"agree": 3, "disagree": 0}, "on_each_pair's_order": {"agree": 3, "disagree": 0}, "mean_difference": -2.37, "mean_absolute_difference_as_percent_of_the_mean_size": 2.4, "mean_absolute_difference_in_changes_between_members_as_percent_of_their_mean_size": 3.3}, "ωB97M(2) against ωB97M-V": {"on_each_member's_sign": {"agree": 3, "disagree": 0}, "on_each_pair's_order": {"agree": 3, "disagree": 0}, "mean_difference": 1.37, "mean_absolute_difference_as_percent_of_the_mean_size": 1.7, "mean_absolute_difference_in_changes_between_members_as_percent_of_their_mean_size": 17.8}, "CCSD(T) against ωB97M-V": {"on_each_member's_sign": {"agree": 3, "disagree": 0}, "on_each_pair's_order": {"agree": 3, "disagree": 0}, "mean_difference": 0.133, "mean_absolute_difference_as_percent_of_the_mean_size": 2.3, "mean_absolute_difference_in_changes_between_members_as_percent_of_their_mean_size": 31.1}}}, {"quantity": "the saddle point's enthalpy over the separate reactants at 298 K, in kJ/mol", "methods_and_checks": ["Single points, in Gaussian bases, on PBE0-D3(BJ) structures, with shared vibrational and spin–orbit terms. CCSD(T) is in a triple-zeta basis, with MP2's correction to quadruple zeta. A member may never have been made. The check that follows covers only the members that are marked as within it. A check on 9 measured activation energies (of β-hydride elimination from alkyls of B, Al and Ga, and of the decay of SiH4, Si2H6 and GeH4) missed its marks, as only 5 gave a saddle in PBE0. With ωB97M-V added for such saddles, 9 of the same cases give one, and ωB97M-V is off by a mean of 10 kJ/mol (6.3%), and most on Si2H6, whose saddle lies under its products. Its changes between like molecules are 83% off, and too few are clear for a verdict."], "members": [{"member": "SiMe3(iBu)", "ωB97M-V": 336.5, "PBE0-D3(BJ)": 328.8, "r²SCAN-D4": 318.3, "ωB97M(2)": 341.5, "CCSD(T)": 340.9}, {"member": "GeMe3(iBu)", "ωB97M-V": 355.8, "PBE0-D3(BJ)": 345.3, "r²SCAN-D4": 332.9, "ωB97M(2)": 361.0, "CCSD(T)": 361.1}, {"member": "SnMe3(iBu)", "ωB97M-V": 295.5, "PBE0-D3(BJ)": 286.5, "r²SCAN-D4": 270.3, "ωB97M(2)": 299.7, "CCSD(T)": 299.3}], "agreement": {"margin": 4.0, "all methods": {"on_each_member's_sign": {"agree": 3, "disagree": 0}, "on_each_pair's_order": {"agree": 3, "disagree": 0}}, "PBE0-D3(BJ) against ωB97M-V": {"on_each_member's_sign": {"agree": 3, "disagree": 0}, "on_each_pair's_order": {"agree": 3, "disagree": 0}, "mean_difference": -9.07, "mean_absolute_difference_as_percent_of_the_mean_size": 2.8, "mean_absolute_difference_in_changes_between_members_as_percent_of_their_mean_size": 4.6}, "r²SCAN-D4 against ωB97M-V": {"on_each_member's_sign": {"agree": 3, "disagree": 0}, "on_each_pair's_order": {"agree": 3, "disagree": 0}, "mean_difference": -22.1, "mean_absolute_difference_as_percent_of_the_mean_size": 6.7, "mean_absolute_difference_in_changes_between_members_as_percent_of_their_mean_size": 11.6}, "ωB97M(2) against ωB97M-V": {"on_each_member's_sign": {"agree": 3, "disagree": 0}, "on_each_pair's_order": {"agree": 3, "disagree": 0}, "mean_difference": 4.8, "mean_absolute_difference_as_percent_of_the_mean_size": 1.5, "mean_absolute_difference_in_changes_between_members_as_percent_of_their_mean_size": 1.7}, "CCSD(T) against ωB97M-V": {"on_each_member's_sign": {"agree": 3, "disagree": 0}, "on_each_pair's_order": {"agree": 3, "disagree": 0}, "mean_difference": 4.5, "mean_absolute_difference_as_percent_of_the_mean_size": 1.4, "mean_absolute_difference_in_changes_between_members_as_percent_of_their_mean_size": 2.5}}}]}